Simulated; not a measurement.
{"step": "CH3CH2CH3* → CH3CH2CH2* + H*", "face": "Co(0001)", "about": "Part of a network of reactions for the thermal atomic layer deposition of Co on itself. The slab was cut from the crystal at rev-vdW-DF2's lattice (a = 2.478, c = 4.003 Å), and is 6.0 Å thick, with its lowest 50% of atoms held. It's a magnet in rev-vdW-DF2, with up to 1.7 μB on an atom, and the learned potentials that proposed its structures take no spin. In rev-vdW-DF2's tests of this slab with Cl, CO and an adatom, a finer k-mesh than the energies' moved an energy of adsorption by up to 0.02 eV (1.2%), a wider cell (where the site was the same) by 0.01 eV (0.7%), and more held layers by 0.02 eV (0.9%), where the percentages are of those energies' mean size. r²SCAN+rVV10 makes the clean slab a stronger magnet than rev-vdW-DF2 does (1.80 μB an atom against 1.67), and can stand apart on it: counted from CH₄ and H₂, it puts a C atom 0.67 eV higher, against at most 0.13 on the pure metals without spin.", "method": "Plane-wave PAW DFT in our DFT code. rev-vdW-DF2 made the structures and vibrations, from starts that learned potentials proposed, and r²SCAN+rVV10, optB88-vdW and RPBE are single points on those structures. optB88-vdW is close kin to rev-vdW-DF2, so their agreement shows little, and RPBE has no dispersion, so it binds large fragments too weakly. A star marks what is adsorbed. Each fragment is alone in its cell on a clean face, where a film that grows is crowded and rough. Energies are electronic, with no zero-point energy unless they say so. The slab is Co64, with its lowest 32 atoms held, in a cell of 0.85 nm² by 25 Å, with a dipole correction. Its k-mesh is 2×2 shifted for structures and 3×3 shifted for energies, which are extrapolated from a Gaussian smearing of 0.2 eV. Each energy had a search for lower electronic states. rev-vdW-DF2's also tested for a magnet, and the other methods have spin only where it found one. Wavenumbers are with the slab held still, so by the reduced mass the stretch of a bond to one of its atoms is too low, by up to about half where that atom is much the lighter. Reactants and products are each at their lowest found, and apart, from runs that aren't among those timed here. Free molecules and solids were relaxed in rev-vdW-DF2 too, in cells and meshes of their own, and each method has one cutoff for them and the slab. Atoms count as bonded within 1.22 times the sum of their covalent radii plus 0.1 Å, and hollows of different stacking aren't told apart.", "search": "The learned potential PET-MAD began 18 scans and 40 guesses with the bonds half made, and refined the lowest, which it also tried at 24 other places. Another learned potential climbed from 32 copies of the lowest tops. DFT tried 4 of the lowest paths, and a lower one may exist. Moves between sites and conformers are taken to be faster than the step. One calculator jumped between all these structures, which is the likely cause of any warning on its trajectory's energy.", "known_errors": ["Against 15 barriers of small molecules on Ru, Rh, Ir and NiAl, derived from measurements (three are those of functionals that match molecular beams, one of them RPBE), the mean absolute error was 0.41 eV (46% of the mean size) in rev-vdW-DF2, 0.50 (55%) in r²SCAN+rVV10, 0.35 (39%) in optB88-vdW and 0.16 (18%) in RPBE. On average rev-vdW-DF2 put the 7 from the gas 0.56 eV (77%) too low, the 5 splittings on the surface 0.29 eV (31%) too low and the 3 recombinations 0.28 eV (22%) too high. In rev-vdW-DF2, 29 differences between them of over 0.2 eV (0.87 on average) were 58% off, and 86% had the right sign. So rev-vdW-DF2 missed our pass mark (0.2 eV and 25%, with differences under 50% off and 85% right in sign). RPBE met it. Trends between faces are barely tested. No measured case had a halogen, a precursor or a large ligand, or was on Mo or a silicide.", "A random 162 steps were searched again on PET-MAD alone, about three times as hard and from another seed. In rev-vdW-DF2 its top was over 0.1 eV lower (about 14% of a typical barrier) in 24, and that much higher in 11. Only 10 of the lower ones were converged saddles that lead to the products, and those were at most 0.5 eV lower.", "As a test of the program alone, VASP made r²SCAN+rVV10 single points on the same structures for 1099 steps of smaller fragments without spin. Its barriers differed from our DFT code's by a mean 0.004 eV (0.6% of their mean size), and by at most 0.03."], "outcome": "The top is a saddle that was converged on DFT's forces, with a negative curvature along its mode. DFT relaxations from its two sides gave the structures before and after it. Those could stop at 0.05 eV/Å, so either may be a shelf and no true minimum.", "top_above_the_reactants_eV": {"rev-vdW-DF2": 0.85, "r²SCAN+rVV10": 0.94, "optB88-vdW": 0.95, "RPBE": 1.21, "range": "0.36 eV, 36% of their mean size (0.10 eV without RPBE)"}, "top_above_the_free_molecule_eV": {"rev-vdW-DF2": 0.51, "r²SCAN+rVV10": 0.51, "optB88-vdW": 0.53, "RPBE": 1.44, "range": "0.93 eV, 124% of their mean size (0.02 eV without RPBE)", "signs": "agree"}, "reaction_energy_eV": {"rev-vdW-DF2": -0.05, "r²SCAN+rVV10": -0.18, "optB88-vdW": 0.16, "RPBE": 0.56, "range": "0.74 eV, 312% of their mean size (0.34 eV without RPBE)", "signs": "differ"}, "rates": {"about": "By transition-state theory, at kT/h over the highest in free energy of the top and the two sides, with no tunnelling, diffusion or count of equivalent paths. Where two fragments meet, a constant is per site, and is to be multiplied by both coverages. The adsorbate's atoms vibrate harmonically on a rigid slab, with imaginary modes and those under 50 cm⁻¹ raised to that, which understates the entropy of what is loosely bound.", "°C": [200, 300, 400], "forward": {"rev-vdW-DF2_zero_point_change_to_the_top_eV": -0.16, "rev-vdW-DF2_prefactor_over_the_top_at_300_°C_per_s": "4.8e+11", "log10_rate_constant_per_s": {"rev-vdW-DF2": [4.3, 5.6, 6.6], "r²SCAN+rVV10": [3.4, 4.8, 5.9], "optB88-vdW": [3.2, 4.7, 5.8], "RPBE": [0.5, 2.5, 3.9], "range": [3.8, 3.1, 2.7], "range_without_RPBE": [1.1, 0.9, 0.8]}}, "backward": {"rev-vdW-DF2_zero_point_change_to_the_top_eV": 0.01, "rev-vdW-DF2_prefactor_over_the_top_at_300_°C_per_s": "5.3e+13", "log10_rate_constant_per_s": {"rev-vdW-DF2": [3.9, 5.7, 7.0], "r²SCAN+rVV10": [1.6, 3.8, 5.4], "optB88-vdW": [5.0, 6.6, 7.8], "RPBE": [6.6, 7.9, 8.9], "range": [5.0, 4.1, 3.5], "range_without_RPBE": [3.4, 2.8, 2.4]}}, "from_the_gas": {"about": "Of an ideal gas that is trapped at every collision, and then either leaves or takes this step, on 15 sites a nm².", "collisions_per_site_and_s_at_10_Pa": [12000.0, 11000.0, 10000.0], "log10_chance_per_collision": {"rev-vdW-DF2": [-7.5, -6.7, -6.0], "r²SCAN+rVV10": [-7.6, -6.7, -6.1], "optB88-vdW": [-7.7, -6.8, -6.2], "RPBE": [-17.4, -14.8, -13.0], "range": [9.9, 8.1, 7.0], "range_without_RPBE": [0.2, 0.1, 0.2]}}}, "in_rev-vdW-DF2": {"apart": {"CH3CH2CH3*": "no bond to the slab", "CH3CH2CH2*": "C to 3 Co; C to 1 Co; H to 1 Co", "H*": "H to 3 Co"}, "along_the_path": {"before": {"eV_against_the_top_on_the_structures_mesh": -0.84, "parting_C1–H3_Å": 1.11, "bonded": "no bond to the slab"}, "top": {"eV_against_the_top_on_the_structures_mesh": 0.0, "parting_C1–H3_Å": 1.63, "bonded": "C to 1 Co; H to 1 Co"}, "after": {"eV_against_the_top_on_the_structures_mesh": -0.78, "parting_C1–H3_Å": 2.81, "bonded": "C to 3 Co; H to 3 Co; C to 1 Co; H to 1 Co"}}, "at_the_top": {"bonds_to_the_slab_Å": {"C1–Co(s)": [2.15], "H3–Co(s)": [1.58]}, "own_bonds_Å": {"C1–C5": 1.52, "C5–C8": 1.52}, "bader_charge_e": -0.21, "bader_charges_e": {"C1": -0.16, "C5": 0.06, "C8": 0.02}, "work_function_eV": {"clean": 5.21, "with_it": 4.52}, "d_band_centre_of_the_bonded_atoms_when_clean_eV": -1.39, "moment_of_the_cell_μB": {"clean": 106.89, "with_it": 106.11}, "largest_move_of_a_slab_atom_Å": 0.15, "wavenumbers_cm-1": "872i 58 71 92 131 165 244 341 376 527 660 760 865 926 989 1050 1097 1160 1232 1304 1358 1381 1401 1420 1435 1624 2840 2861 2896 2915 2965 2985 3009", "structure_Å": "C1 0.00 0.00 2.30; H2 0.86 0.51 2.75; H3 0.99 -0.62 1.17; H4 -0.83 0.72 2.25; C5 -0.38 -1.26 3.06; H6 -1.19 -1.79 2.53; H7 -0.83 -0.93 4.02; C8 0.77 -2.20 3.35; H9 1.20 -2.61 2.41; H10 0.45 -3.07 3.94; H11 1.59 -1.69 3.88; Co(s) -0.04 0.00 0.15"}}, "notes": ["In RPBE the reactant lies above the free molecule at this structure, so that method's rates here mean little.", "No barrier was sought between the gas and its adsorbed state."], "run_times": ["a search for a fragment's poses with the learned potential PET-MAD (75 atoms): 1,114 s on 16 vCPUs (Intel Xeon).", "a search for a step's saddles with the learned potential PET-MAD (75 atoms): 613 s on 16 vCPUs (AMD EPYC).", "rev-vdW-DF2 search for a saddle and its ends in our DFT code, with the learned potential PET-MAD choosing the steps, 2 runs (75 atoms): 1,727 to 2,222 s each on 16 vCPUs (Intel Xeon).", "rev-vdW-DF2 relaxation of a slab in our DFT code (64 atoms): 82 s on 16 vCPUs (Intel Xeon).", "rev-vdW-DF2 single point on a slab in our DFT code, with a search for lower electronic states, 3 runs (64 to 75 atoms): 125 to 431 s each on 16 vCPUs (AMD EPYC, Intel Xeon).", "r²SCAN+rVV10 single point on a slab in our DFT code, with a search for lower electronic states, 2 runs (64 to 75 atoms): 301 to 312 s each on 16 vCPUs (AMD EPYC).", "optB88-vdW single point on a slab in our DFT code, with a search for lower electronic states, 2 runs (64 to 75 atoms): 136 to 266 s each on 16 vCPUs (AMD EPYC).", "RPBE single point on a slab in our DFT code, with a search for lower electronic states, 2 runs (64 to 75 atoms): 103 to 158 s each on 16 vCPUs (AMD EPYC).", "searches for saddles and their ends with a learned potential, and not DFT (75 atoms): 27 s on one shared H100.", "rev-vdW-DF2 force constants of an adsorbate by finite differences in our DFT code, 2 runs (75 atoms): 649 to 1,841 s each on 16 vCPUs (AMD EPYC, Intel Xeon)."]}